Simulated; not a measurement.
{"formula": "C10H20N2O6", "space_group": "P2_1/c", "property": "band gap", "method": {"name": "HSE06, without phonons or spin–orbit coupling, but for the values that name the coupling", "program": "dft", "known_error": "In our tests on crystals of molecules or rare-gas atoms, HSE06's gap was 2 to 4.6 eV narrower than our G₀W₀'s and 3.8 narrower than one measured band gap, though 0.3 above one edge of absorption."}, "notes": ["HSE06's band edges were sought on its k-mesh, at points where the ground state's bands lie at or near their edges, and where its own levels pointed to a narrower gap. So a place that symmetry doesn't fix is usually taken from those bands, and is only rough.", "Coordinates of k are in the reciprocal axes of the conventional cell."], "structure": {"cell": {"a": 9.621, "b": 6.396, "c": 10.632, "beta": 101.9}, "sites": [["C", "4e", 0.0497, 0.0826, 0.4777], ["C", "4e", 0.1869, 0.6218, 0.3988], ["C", "4e", 0.2899, 0.7162, 0.8683], ["C", "4e", 0.339, 0.1477, 0.8344], ["C", "4e", 0.4362, 0.5251, 0.3075], ["H", "4e", 0.0783, 0.6803, 0.3768], ["H", "4e", 0.1232, 0.1835, 0.8404], ["H", "4e", 0.1541, 0.0299, 0.7218], ["H", "4e", 0.2143, 0.5729, 0.4994], ["H", "4e", 0.2542, 0.6645, 0.768], ["H", "4e", 0.2939, 0.5815, 0.9317], ["H", "4e", 0.3366, 0.2251, 0.266], ["H", "4e", 0.3721, 0.2054, 0.9326], ["H", "4e", 0.4073, 0.5702, 0.2054], ["H", "4e", 0.454, 0.5293, 0.6716], ["O", "4e", 0.0123, 0.1434, 0.3626], ["O", "4e", 0.1573, 0.1414, 0.5565], ["O", "4e", 0.4305, 0.7025, 0.387], ["N", "4e", 0.1927, 0.0654, 0.8183]], "relaxed_in": "r²SCAN+rVV10", "starting_structure": "a measured one from the Crystallography Open Database"}, "values": {"band_gap_eV": 5.38, "gap_type": "direct", "valence_top_at": "near k = (0.47, 0.37, 0.05)", "conduction_bottom_at": "near k = (0.47, 0.37, 0.05)", "least_direct_gap_eV": 5.38, "band_gap_with_spin_orbit_eV": 5.38}, "ground_state": {"method": "r²SCAN+rVV10", "program": "dft", "energy_above_hull_meV_per_atom": 166, "band_gap_eV": 4.05, "magnetic_order": "none"}, "notes_on_the_results": {"notes": ["The conduction bands are as low at the zone-boundary point k = (0.5, 0.5, −0.5), to within 0.01 eV.", "Spin–orbit coupling doesn't change the gap in r²SCAN on this structure, and so is taken not to change HSE06's."]}, "run_times": {"this_property": ["HSE06 single point with band energies (76 atoms, 12 k-points, bands at 7 k-points): 67 s on 16 vCPUs (Intel Xeon).", "r²SCAN single point, 2 runs (76 atoms): 16 s (18 k-points) and 25 s (60 k-points) on 16 vCPUs (Intel Xeon).", "r²SCAN single point with band energies, 2 runs (76 atoms, 18 k-points): 18 s (bands at 40 k-points) and 42 s (bands at 46 k-points) on 16 vCPUs (Intel Xeon).", "r²SCAN+SOC single point with band energies (76 atoms, 18 k-points, with a search for the band edges over many further k-points): 52 s on 16 vCPUs (Intel Xeon).", "Together these used 59 vCPU-minutes.", "Of these, the runs added for a study of the band edges with spin–orbit coupling (methods run: r²SCAN, r²SCAN+SOC) used 41 vCPU-minutes.", "A calculation may also rest on runs that weren't added for it."]}}